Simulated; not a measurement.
{"formula": "Ti4Ni15Al", "space_group": "P4/mmm", "property": "plasma frequency and Fermi velocity", "method": {"name": "r²SCAN", "program": "The DFT code and BoltzTraP2 26.3.1", "known_error": "In our tests on 28 metals, its plasma frequencies missed the measured ones by 13% in the median and were mostly too high, most of all in the magnets Fe and FeSn, at 1.7 and 2.6 times the measured."}, "notes": ["BoltzTraP2 interpolated the bands from 588 irreducible k-points. The sums over the Fermi surface are at 300 K, without spin–orbit coupling. The plasma frequency is Drude's, unscreened. All electrons are taken to have one mean free path λ, which isn't calculated. Correlations that make electrons heavier are left out.", "These are the figures of the magnetic order that is given, and can change much with that order."], "caution": "The crystal's structure or ground state is in some doubt; see the notes after the results.", "structure": {"cell": {"a": 3.566, "c": 17.756}, "sites": [["Ti", "2g", 0, 0, 0.196], ["Ti", "2g", 0, 0, 0.3988], ["Ni", "1c", 0.5, 0.5, 0], ["Ni", "2e", 0, 0.5, 0.5], ["Ni", "2h", 0.5, 0.5, 0.1988], ["Ni", "2h", 0.5, 0.5, 0.3999], ["Ni", "4i", 0, 0.5, 0.0983], ["Ni", "4i", 0, 0.5, 0.2993], ["Al", "1a", 0, 0, 0]], "relaxed_in": "r²SCAN", "starting_structure": "a calculated one from the Alexandria database"}, "values": {"plasma_frequency_eV": 2.05, "rms_fermi_velocity_1e5_m_per_s": 2.5, "resistivity_times_mean_free_path_1e-16_ohm_m2": 40.3, "lowest_plasma_frequency_eV": 1.44, "highest_plasma_frequency_eV": 2.3, "resistivity_times_mean_free_path_along_best_axis_1e-16_ohm_m2": 32.7, "resistivity_times_mean_free_path_along_worst_axis_1e-16_ohm_m2": 74.9, "spin_polarisation_of_current_percent": 11}, "ground_state": {"method": "r²SCAN", "program": "dft", "energy_above_hull_meV_per_atom": 2, "magnetic_order": "ferromagnetic", "kind_of_order_is_decided_in_this_method": false}, "notes_on_the_results": {"notes": ["The plasma frequency is 2.30 eV in the ab plane and 1.44 along c, with a root mean square of 2.05.", "The resistivity times λ is 32.7 × 10⁻¹⁶ Ω m² in the ab plane and 74.9 along c, with a harmonic mean of 40.3.", "The mean plasma frequency is 1.53 eV for the majority spin and 1.37 eV for the minority spin, which add in squares. In these sums the two spins have 0.06 and 0.23 states per eV and atom, with root-mean-square velocities of 4.26 and 1.86 × 10⁵ m/s. With one relaxation time, the current's spin polarisation is 11%, in favour of the majority spin.", "The remaining notes are on the crystal's structure and ground state.", "The magnetic order is undecided, since the lowest states are too close to rank with confidence. DFT often gives a metal weak moments that the real one lacks, so this one's may not be real."]}, "run_times": {"this_property": ["r²SCAN single point with band energies, 12 runs (20 atoms, 1,014 k-points, spin-polarised): from 37 s (bands at 45 k-points) to 2.5 min (bands at 160 k-points) on 16 vCPUs, summing to 17 min.", "BoltzTraP2, band interpolation and Boltzmann transport, 4 runs (20 atoms): from 10 s (30 bands, 45 irreducible k-points) to 27 s (32 bands, 588 irreducible k-points) on 4 vCPUs (Intel Xeon), summing to 59 s.", "Together these used 4.7 vCPU-hours."]}}